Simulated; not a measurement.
{"formula": "InGeNbO6", "space_group": "P4_2nm", "property": "piezoelectric response", "method": {"name": "r²SCAN, from the Berry phases and stresses of strained cells, the Born charges and the vibrations at Γ, at 0 K", "program": "dft", "known_error": "In our tests of r²SCAN on three crystals like wurtzite, d₃₃ was 2 to 20% from the measured one, and a soft crystal's coefficients, or those whose electrons' and atoms' parts largely cancel, can be much further off."}, "notes": ["The coefficients are the independent ones of one domain, in Voigt's notation, with x along a and y in the plane of a and b. e is for a held strain, and d for a free crystal. Both change sign in the inverted crystal.", "The remaining notes are on the crystal's structure and ground state.", "The gap in r²SCAN is typically 20 to 30% too narrow, by our tests."], "caution": "Some of these results are doubtful; see the notes after them.", "values": {"largest_longitudinal_e_C_per_m2": 0.77, "largest_longitudinal_d_pC_per_N": 3.1, "largest_shear_d_pC_per_N": 6.8, "size_of_hydrostatic_d_pC_per_N": 2.4, "largest_longitudinal_g_mV_m_per_N": 15.5, "largest_thickness_coupling_k2_percent": 0.9, "largest_shear_thickness_coupling_k2_percent": 1.8, "largest_clamped_film_e31f_C_per_m2": 0.63, "largest_harvesting_figure_GPa": 1.9, "e_C_per_m2": {"e15": 0.58, "e31": 0.52, "e33": 0.49}, "d_pC_per_N": {"d15": 6.8, "d31": 1.0, "d33": 0.4}, "elastic_constants_GPa": {"C11": 284, "C12": 182, "C13": 155, "C33": 452, "C44": 85.3, "C66": 209}}, "structure": {"cell": {"a": 4.687, "c": 9.209}, "sites": [["In", "2a", 0, 0, 0], ["Ge", "2a", 0, 0, 0.3312], ["Nb", "2a", 0, 0, 0.6699], ["O", "4c", 0.1794, 0.1794, 0.4915], ["O", "4c", 0.1988, 0.1988, 0.1831], ["O", "4c", 0.2131, 0.2131, 0.8165]], "relaxed_in": "r²SCAN", "starting_structure": "a calculated one from the Alexandria database"}, "ground_state": {"method": "r²SCAN", "program": "dft", "energy_above_hull_meV_per_atom": 67, "magnetic_order": "none"}, "notes_on_the_results": {"notes": ["The longitudinal e is largest in size along any direction 47° from c, at +0.77 C/m². Of that, +0.02 comes from the electrons with the atoms held, and +0.75 from the atoms' shifts.", "A plate's most nearly longitudinal thickness vibration has a coupling k² of up to 0.9%, with the plate's normal along (x, y, z) = (0.79, 0.00, 0.62). Along it, the static permittivity with the cell held is 22.0, and the stiffness against stretching is 327 GPa. A shear thickness vibration's k² is up to 1.8%, with the normal along any direction normal to c. Its motion is along (x, y, z) = (0.00, 0.00, 1.00) if the normal lies along x, with an e of 0.58 C/m² in size and a stiffness at zero field of 85.3 GPa. The static permittivity along that normal is 23.9.", "In a film that its substrate holds in the plane, the transverse coefficient e₃₁,f, which is the charge on its faces for a stretch in the plane, is up to 0.63 C/m² in size, with the film's normal along (x, y, z) = (0.89, 0.00, 0.45). With that normal, e₃₁,f is −0.63 C/m² for a stretch along (x, y, z) = (−0.45, 0.00, 0.89), against −0.08 for one across that. Of the −0.63, +0.08 comes from the electrons with the atoms held, and −0.71 from the atoms' shifts, to which the vibration at 256 cm⁻¹ (57% Nb and 40% O, by kinetic energy) gives −0.50. The harvesting figure e₃₁,f²/ε is up to 1.9 GPa, with the normal along (x, y, z) = (0.89, 0.00, 0.46), where the film's relative permittivity is 23.0.", "In size, the largest longitudinal d is 3.1 pC/N, along any direction 54° from c. The largest voltage coefficient g of a plate with electrodes on its faces, which is d over the free crystal's permittivity, both along its normal, is 15.5 mV m/N, along any direction 51° from c. The largest shear coefficient of any cut is 6.8 pC/N in size, with the field along any direction normal to c, and the shear in a plane that contains the field. The hydrostatic coefficient, which is the polarisation that an equal pressure on all sides gives, is 2.4 pC/N in size. For a field along the polar axis, in whichever sense gives the larger result, the least of the three principal strain coefficients is 0.4 pC/N. That is no further from zero than its error of 0.8 pC/N, so its sign isn't settled."]}, "run_times": {"this_property": ["r²SCAN DFPT Γ-point phonons, permittivity and Born charges with their ground state (18 atoms, 64 k-points, further k-points of its own for the field's response): 58 s on 16 vCPUs (Intel Xeon).", "r²SCAN single point with Berry-phase polarisation, 5 runs (18 atoms, 108 k-points): 19 to 34 s each on 4 vCPUs (Intel Xeon), summing to 2.3 min.", "Together these used 25 vCPU-minutes."]}}